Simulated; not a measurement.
{"formula": "Mn2Pd3Ga", "space_group": "Cmmm", "property": "altermagnetism and spin splitting", "method": {"name": "r²SCAN", "program": "dft", "known_error": "Its classing of a given order agreed with a second analysis for all 137 antiferromagnets in our tests, so it is as sure as the calculated order and structure."}, "notes": ["The remaining notes are on the crystal's structure and ground state.", "r²SCAN can give a metal moments that are too large, or that the real one lacks, and can choose the wrong order.", "r²SCAN's large moments on Mn made several metals' volumes over 5% too large in our tests."], "caution": "The crystal's structure or ground state is in some doubt; see the notes after the results.", "structure": {"cell": {"a": 4.082, "b": 12.313, "c": 7.016}, "sites": [["Mn", "2a", 0, 0, 0], ["Mn", "2d", 0, 0, 0.5], ["Mn", "4i", 0, 0.3337, 0], ["Pd", "4l", 0, 0.5, 0.2533], ["Pd", "8n", 0, 0.1693, 0.2615], ["Ga", "4j", 0, 0.3387, 0.5]], "relaxed_in": "r²SCAN", "starting_structure": "a calculated one from the Alexandria database"}, "values": {"is_altermagnet": false, "largest_spin_moment_within_a_sphere_μB": 4.21}, "ground_state": {"method": "r²SCAN", "program": "dft", "energy_above_hull_meV_per_atom": 26, "magnetic_order": "antiferromagnetic"}, "notes_on_the_results": {"notes": ["In the calculated order, spins are opposed in all of the Mn1–Mn3 pairs at 2.89 Å and in all of the Mn3–Mn3 pairs at 2.90 Å. An element's sites are numbered as they come in the structure. The real crystal's pattern can be another.", "It isn't an altermagnet, since a translation takes one spin's atoms to the other's, which makes the two spins' bands the same at every k-point. None of the orders that were searched is one.", "The remaining notes are on the crystal's structure and ground state.", "The crystal's relaxation moved far from the starting structure."]}}